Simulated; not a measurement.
{"formula": "K3NiPd3O8", "space_group": "C2/m", "property": "relaxed structure and formation energy", "method": {"name": "r²SCAN+U (U = 2.4 eV on Ni)", "program": "dft", "known_error": "On oxides and halides with a U in our tests, it missed measured formation enthalpies by 0.03 eV per atom and volumes by 1% on average. Its competing phases and elements may have used any of our builds. Put on one zero, their energies agreed within 0.13 meV per atom in nine of ten, but about one magnetic run in fifty ended in another state."}, "notes": ["A learned potential took the relaxation's first steps, and DFT finished it. No distortion of lower symmetry was looked for, except any that an order of spins or orbitals brings, so the crystal may be unstable against one.", "The hull is built from a list of measured and predicted phases of these elements, in the same method. Most of those were relaxed by a learned potential and then loosely by DFT, which in a few left the potential's cell as it was.", "The energies of the metals with a U, and of O₂, F₂ and Cl₂, each have a shift that is fitted to measured formation enthalpies.", "A label such as K1 counts that element's sites, in the structure's order.", "The formation energy is relative to bcc K, Ni's fitted energy, fcc Pd (ferromagnetic in r²SCAN, unlike the real metal; the moments lower that metal by about 10 meV per Pd atom) and O₂'s fitted energy.", "Our list of phases has no other structure of this formula, so none was compared.", "Its gap is called direct or indirect in the zone of the magnetic cell, which is twice as large as the crystal's primitive cell and folds its bands.", "r²SCAN+U can choose the wrong magnetic order, or give one to a crystal that really has none."], "caution": "Some of these results are doubtful; see the notes after them.", "structure": {"cell": {"a": 10.965, "b": 6.149, "c": 6.927, "beta": 120.68}, "sites": [["K", "2a", 0, 0, 0], ["K", "4e", 0.25, 0.25, 0], ["Ni", "2c", 0, 0, 0.5], ["Pd", "2d", 0, 0.5, 0.5], ["Pd", "4f", 0.25, 0.25, 0.5], ["O", "4i", 0.2265, 0, 0.6708], ["O", "4i", 0.2584, 0, 0.3181], ["O", "8j", 0.0343, 0.255, 0.3355]], "relaxed_in": "r²SCAN+U (U = 2.4 eV on Ni)", "before_relaxation": {"source": "a calculated one from the Alexandria database", "space_group": "C2/m", "cell": {"a": 11.149, "b": 6.264, "c": 7.012, "beta": 121.05}, "sites": [["K", "2a", 0, 0, 0], ["K", "4e", 0.25, 0.25, 0], ["Ni", "2c", 0, 0, 0.5], ["Pd", "2d", 0, 0.5, 0.5], ["Pd", "4f", 0.25, 0.25, 0.5], ["O", "4i", 0.2263, 0, 0.6709], ["O", "4i", 0.2608, 0, 0.3198], ["O", "8j", 0.0334, 0.2544, 0.3358]]}}, "values": {"formation_energy_eV_per_atom": -1.085, "energy_above_hull_meV_per_atom": 54, "band_gap_eV": 0.97, "gap_is_direct": false, "least_direct_gap_eV": 1.03, "density_g_per_cm3": 5.15, "volume_Å3_per_atom": 13.39, "magnetic_order": "antiferromagnetic", "kind_of_order_is_decided_in_this_method": true, "net_moment_μB_per_formula_unit": 0.0, "dimensions_of_bonding": 3, "is_polar": false, "nearest_neighbours_Å": {"Pd–O": 2.02, "Ni–O": 2.08, "K–O": 2.55}, "neighbours": {"K1": "6 O (2 at 2.55 and 4 at 2.67 Å)", "K2": "6 O (4 at 2.65 and 2 at 2.78 Å)", "Ni": "6 O (4 at 2.08 and 2 at 2.14 Å) [NiO₆ octahedron, angles 80 to 100°]", "Pd1": "6 O (4 at 2.04 and 2 at 2.28 Å)", "Pd2": "6 O (2 at 2.02 and 4 at 2.04 Å) [PdO₆ octahedron, angles 81 to 99°]", "O1 and O3": "2 Pd at 2.04 Å, 1 Ni at 2.08 to 2.14 Å and 2 K at 2.65 to 2.78 Å", "O2": "3 Pd (2 at 2.02 and 1 at 2.28 Å, the nearest two 99° apart) and 3 K (1 at 2.55 and 2 at 2.65 Å)"}, "shortest_distances_of_other_pairs_Å": {"K–K": 3.07, "Ni–Pd": 3.07, "Pd–Pd": 3.07, "K–Ni": 3.46, "K–Pd": 3.46}, "lowest_mixture_of_other_formulas": [{"formula": "K2NiPd2O6", "space_group": "C2/m", "share_of_atoms": 0.733, "formation_energy_eV_per_atom": -1.152, "structure_is_by_analogy": true}, {"formula": "K2PdO3", "space_group": "P6_3/mcm", "share_of_atoms": 0.133, "formation_energy_eV_per_atom": -1.21, "structure_is_from": "Alexandria"}, {"formula": "KPd2O3", "space_group": "R-3m", "share_of_atoms": 0.133, "formation_energy_eV_per_atom": -0.998, "structure_is_from": "the Materials Project"}], "energy_above_that_mixture_meV_per_atom": 54}, "notes_on_the_results": {"notes": ["Through its 6 O, Ni shares edges with 6 Pd. Through its 6 O, each Pd shares edges with 2 Ni and 4 Pd. That count leaves out K.", "The relaxed crystal is itself among the listed phases, one from Alexandria.", "Occupations of the d shells' natural orbitals, out of 1 for each spin, with U = 2.4 eV on Ni: Ni, majority 1.00 × 3, 0.99 × 2 and minority 0.99 × 3, 0.17, 0.15.", "The crystal has moments on Pd, which has no U, and in our tests on such compounds the gap in r²SCAN+U was typically a third of HSE06's."]}, "run_times": {"relaxation_and_ground_state": ["The learned potential PET-OMat, first guess at the structure, which DFT may not use (15 atoms): 8 s on 4 vCPUs (AMD EPYC).", "r²SCAN+U single point, 2 runs (15 atoms): 30 s (100 k-points, light settings) and 35 s (48 k-points, spin-polarised) on 4 vCPUs (Intel Xeon).", "r²SCAN+U single point, 17 runs (spin-polarised): from 8 s (15 atoms, 120 k-points, light settings) to 70 s (30 atoms, 64 k-points, light settings) on 16 vCPUs, summing to 7.2 min.", "r²SCAN+U relaxation (15 atoms, 100 k-points, spin-polarised, 8 steps): 31 s on 16 vCPUs (Intel Xeon).", "r²SCAN+U single point with band energies, 3 runs (30 atoms, 98 k-points, spin-polarised): from 56 s (bands at 15 k-points) to 2.5 min (bands at 103 k-points) on 16 vCPUs (Intel Xeon), summing to 4.7 min.", "Together these used 3.4 vCPU-hours."]}}